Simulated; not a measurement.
{"formula": "C18H22CuN4O6", "space_group": "P-1", "property": "magnetic ordering temperature, exchange couplings and magnons", "method": {"name": "r²SCAN+rVV10 fit to collinear orders' energies, with a classical Monte Carlo", "program": "The DFT code and UppASD 6.0.2", "known_error": "Our tests had too few crystals with such spins to give its error."}, "notes": ["These values belong to the calculated collinear order, which may well not be the real one, and another order would have others.", "The couplings are from the energies of collinear orders, with the relaxed crystal held. 14 runs were made, in cells of up to 102 atoms. The k-meshes have 12 points.", "The Curie–Weiss temperature is much rougher than an ordering temperature, and can have the wrong sign where couplings compete.", "With the same couplings, quantum spins S would have mean-field and Curie–Weiss temperatures (S + 1)/S times as large as these classical ones.", "The remaining notes are on the crystal's structure and ground state.", "r²SCAN binds monovalent Cu in oxides too weakly against divalent Cu and the metal, by about 0.1 eV for each Cu atom in our test against measurement. So it makes Cu₂O unstable against CuO and Cu, though the real one is stable.", "Without a U, the gap in r²SCAN+rVV10 of a compound with moments on an open d shell can be several times too narrow.", "r²SCAN+rVV10 can choose the wrong magnetic order, or give one to a crystal that really has none."], "caution": "Some of these results are doubtful; see the notes after them.", "values": {"curie_temperature_K": null}, "structure": {"cell": {"a": 7.118, "b": 8.381, "c": 8.549, "alpha": 75.06, "beta": 71.28, "gamma": 81.17}, "sites": [["N", "2i", 0.1364, 0.207, 0.9556], ["N", "2i", 0.3734, 0.6605, 0.8628], ["H", "2i", -0.0128, 0.6946, 0.5095], ["H", "2i", 0.0406, 0.2203, 0.2067], ["H", "2i", 0.088, 0.8703, 0.5187], ["H", "2i", 0.1845, 0.4866, 0.1581], ["H", "2i", 0.2502, 0.6951, 0.4642], ["H", "2i", 0.2485, 0.2203, 0.6975], ["H", "2i", 0.3099, 0.0664, 0.3304], ["H", "2i", 0.3306, 0.7117, 0.967], ["H", "2i", 0.4045, 0.478, 0.6289], ["H", "2i", 0.4524, 1.0103, 0.6517], ["H", "2i", 0.4853, 0.9359, 0.8567], ["Cu", "1a", 0, 0, 0], ["C", "2i", 0.1148, 0.7705, 0.4518], ["C", "2i", 0.1225, 0.282, 0.0809], ["C", "2i", 0.1274, 0.8388, 0.2677], ["C", "2i", 0.2033, 0.4295, 0.0532], ["C", "2i", 0.2379, 0.2805, 0.7978], ["C", "2i", 0.3057, 0.5074, 0.8878], ["C", "2i", 0.3251, 0.4273, 0.7584], ["C", "2i", 0.468, 0.0831, 0.2722], ["C", "2i", 0.4951, 0.749, 0.7169], ["O", "2i", 0.0072, 0.0466, 0.7622], ["O", "2i", 0.2585, 0.7822, 0.1552], ["O", "2i", 0.4318, 0.3021, 0.4134]], "relaxed_in": "r²SCAN+rVV10", "starting_structure": "a measured one from the Crystallography Open Database"}, "ground_state": {"method": "r²SCAN+rVV10", "program": "dft", "energy_above_hull_meV_per_atom": 163, "magnetic_order": "ferromagnetic", "kind_of_order_is_decided_in_this_method": false}, "notes_on_the_results": {"notes": ["The fit is too poor for any of the figures below to be given as a value. Such a misfit comes from couplings of more than two spins, from orbitals that are filled differently in different orders, or from longer couplings than could be fitted.", "They are fitted to E = −Σ J e·e over pairs of unit vectors, so a positive J favours parallel spins. There are 4 couplings, out to 9.2 Å, which take in those of longer bonds. Of the couplings, 3 are too small to tell from none, and taken as none. The fit misses the energies by 0.01 meV per spin, where those energies span 0.04 meV per spin. The spins are Cu 1.0 μB, by the orders' net moments.", "The chief couplings in meV, each with the first atom's number of such neighbours: Cu–Cu −0.01 (2 at 8.55 Å).", "All of one atom's couplings add up to: Cu −0.03 meV.", "Cooled in UppASD, the model ends in a spiral or canted state, 0.03 meV per spin below this order. In that state the Cu–Cu pairs at 8.55 Å that are parallel in this order have a mean cosine of −1.00.", "In a classical Monte Carlo (UppASD) it is disordered even at a twenty-fifth of the 0.10 K of mean field, so no ordering temperature or magnons are given. Its couplings of over a twentieth of the strongest join the spins only into chains. The Curie–Weiss temperature is −0.10 K for these classical spins.", "The remaining notes are on the crystal's structure and ground state.", "Its volume ends 9% smaller and its cell's a ends 7% shorter than in the measured structure from which it began. The calculation leaves out thermal and zero-point expansion.", "The magnetic order is undecided, since the lowest states are too close to rank with confidence. The spins lie 7.1 Å or more apart and hardly couple, so they would be paramagnetic at all but the lowest temperatures."]}, "run_times": {"this_property": ["r²SCAN+rVV10 single point, 14 runs (102 atoms, 12 k-points, spin-polarised): 17 to 42 s each on 16 vCPUs (Intel Xeon), summing to 6.9 min.", "UppASD, classical Heisenberg Monte Carlo temperature scan with the model's ground state (1 spin and 1 coupling per cell, supercells of some thousands of spins): 10 s on 16 vCPUs (Intel Xeon).", "Together these used 1.9 vCPU-hours."]}}